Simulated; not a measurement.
{"material": "amorphous Ta₈₀Hf₂₀ oxide", "nominal_atomic_percent": {"Hf": 5.88, "O": 70.59, "Ta": 23.53}, "how_its_cells_were_made": "The learned potential PET-MAD-S 1.6 cooled 6 melts of about 102 atoms (starting temperature 4200 to 4500 K) at 92 to 98 K/ps, with its pressure corrected to DFT's, to 45% of their starting temperature, and then to 300 K in a few ps. VASP, in r²SCAN+rVV10 without spin, then relaxed each glass's atoms and volume at 0 K. Springs kept the hot anions from pairing. So fast a quench leaves more disorder than a real glass has, and the composition may really crystallise or unmix.", "cell": "Number 2 of 6. One cell's values scatter about the glass's.", "atoms_in_the_cell": {"Hf": 6, "O": 72, "Ta": 24}, "structure": {"method": "A learned potential's quench, last relaxed in r²SCAN+rVV10 by our DFT code.", "cubic_cell_side_angstrom": 11.129, "positions_angstrom": {"Hf": [[3.13, 0.25, 6.39], [10.39, 0.87, 8.82], [5.8, 7.23, 2.06], [1.48, 3.62, 4.59], [7.32, 4.51, 8.37], [2.48, 4.18, 10.68]], "O": [[5.74, 8.15, 6.42], [9.48, 0.81, 4.95], [8.69, 10.93, 9.56], [3.0, 9.78, 10.71], [0.57, 10.94, 9.82], [8.61, 7.63, 6.04], [8.63, 3.91, 6.64], [3.84, 7.05, 2.54], [5.11, 6.78, 0.17], [10.13, 8.34, 8.69], [1.62, 5.38, 9.2], [7.85, 9.87, 7.31], [7.12, 6.44, 8.91], [9.53, 1.32, 1.62], [4.15, 3.46, 0.43], [8.69, 1.56, 7.62], [6.5, 3.21, 5.19], [3.39, 1.39, 8.1], [8.58, 5.38, 4.16], [2.94, 9.77, 7.71], [8.1, 10.39, 1.2], [6.62, 0.88, 10.04], [1.45, 8.44, 1.62], [6.31, 2.54, 8.0], [5.28, 8.99, 9.41], [5.23, 1.08, 3.06], [5.41, 9.19, 1.93], [1.07, 10.85, 1.47], [3.05, 10.26, 3.09], [1.79, 4.73, 6.3], [7.6, 8.08, 0.15], [5.66, 3.84, 2.64], [0.39, 0.62, 3.67], [3.42, 3.5, 4.03], [4.61, 4.69, 6.83], [10.6, 5.77, 10.47], [6.98, 5.66, 6.53], [6.23, 4.25, 10.04], [2.09, 5.61, 0.87], [10.37, 8.99, 0.21], [3.38, 6.7, 5.9], [1.98, 1.78, 5.5], [10.41, 10.69, 7.1], [1.46, 8.07, 9.79], [0.77, 3.24, 10.76], [4.46, 10.33, 5.25], [9.35, 4.24, 1.35], [3.84, 6.91, 8.64], [10.04, 6.88, 1.85], [11.12, 8.33, 5.99], [6.6, 9.82, 4.19], [5.54, 10.94, 7.57], [8.53, 2.76, 3.78], [7.11, 2.3, 0.85], [1.45, 10.51, 5.43], [1.42, 6.96, 7.43], [1.58, 8.12, 4.01], [5.77, 6.48, 4.06], [7.8, 7.6, 2.63], [8.9, 4.14, 9.42], [10.32, 9.41, 2.95], [1.68, 5.65, 3.82], [7.04, 0.75, 5.88], [10.81, 2.77, 5.19], [4.45, 1.87, 5.85], [0.43, 3.25, 2.83], [9.61, 1.98, 10.38], [3.46, 3.93, 8.81], [10.03, 5.95, 7.73], [10.79, 5.88, 5.24], [0.44, 1.72, 7.51], [6.98, 5.49, 1.36]], "Ta": [[7.21, 0.52, 8.3], [8.18, 2.26, 5.61], [2.08, 6.79, 2.32], [2.9, 5.52, 7.67], [5.1, 2.75, 4.01], [1.13, 9.99, 3.22], [1.26, 6.88, 5.46], [8.65, 5.78, 2.37], [0.17, 0.89, 5.8], [4.5, 2.74, 7.54], [10.12, 3.91, 10.81], [5.99, 3.78, 0.7], [6.31, 7.57, 10.11], [4.92, 10.37, 3.28], [0.13, 6.73, 9.0], [9.17, 8.78, 1.61], [10.19, 2.01, 3.2], [9.69, 8.92, 7.01], [1.09, 9.7, 11.11], [6.31, 9.95, 6.05], [8.22, 0.82, 0.16], [9.04, 5.77, 6.02], [5.36, 6.42, 5.81], [3.36, 8.76, 9.15]]}}, "density": {"method": "The volume that VASP's r²SCAN+rVV10 gave after the learned potential's quench.", "known_error": "It was 4% from the measured density (root mean square) in 45 oxide glasses and dense films.", "g_per_cm3": 7.91}, "thermal_conductivity": {"method": "Calculated by the harmonic theory of Allen and Feldman, in r²SCAN+rVV10 without spin, by our plane-wave PAW DFT code. That relaxed the cell's atoms again at its volume, to 0.003 eV/Å, and found its force constants by perturbation theory, at 500 eV and Γ. They were interpolated to 4×4×4 wavevectors, with the long-ranged forces of the Born charges. A mode's diffusivity sums its couplings to the others by the heat flux, and we gave that sum's delta function a Gaussian's standard deviation of 1.1 meV, which is four spacings of the lower half of the modes. The modes have Bose–Einstein statistics, and the structure is frozen at every temperature. Anharmonicity, the long free paths of sound waves, any electrons' heat and a film's interfaces are left out.", "known_error": "It usually reads low, and it failed its check on films. For about 55 bulk oxide glasses at room temperature, it gave a median 0.8 of the measured value, and 0.65 to 1.1 for eight in ten. About a quarter of those were measured as diffusivities, which we multiplied by our own heat capacities. For 19 oxide and nitride films the median was 0.8 too, but that range was 0.5 to 1.6, and it predicted the changes between one laboratory's films no better than assuming none. In–Zn and In–Ga–Zn oxides read 0.45 to 0.75, and no oxide of Hf or Zr could be checked. Other temperatures are nearly unchecked, and the cold values can be much lower still, as Si₃N₄'s was at 100 K.", "at_300_k_w_per_m_k": 0.66, "along_x_y_and_z_at_300_k_w_per_m_k": [0.693, 0.628, 0.658], "by_temperature_w_per_m_k": {"100 K": 0.345, "150 K": 0.463, "200 K": 0.548, "250 K": 0.612, "300 K": 0.66, "400 K": 0.722, "500 K": 0.76, "600 K": 0.783}}, "dielectric_response": {"method": "Perturbation theory in r²SCAN+rVV10 by our DFT code, on a shifted 2×2×2 mesh, with the ions' part from the harmonic modes at Γ. One soft mode can dominate that part in a cell.", "known_error": "These weren't themselves checked against measurements. In 356 oxide cells both constants were a median 2% above those of a method in VASP, whose static constant erred by about 25% against measured oxides. That one was 1.6 to 1.8 times too high for five of nine films with much La or Zr, and only 0.4 to 0.6 of the four highest measured constants, those of Nb₂O₅, SrTa₂O₆, LaLuO₃ and a bismuth borate.", "electronic_dielectric_constant": 4.3, "static_dielectric_constant": 17.5, "mean_born_charges_e": {"Hf": 5.45, "O": -2.43, "Ta": 5.93}}, "run_times": ["r²SCAN+rVV10 relaxation, perturbation theory with a field and Allen–Feldman sums in our DFT code (102 atoms): 729 s on 16 vCPUs (AMD EPYC)."]}